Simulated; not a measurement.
{"stack_from_the_bottom_up": "Al3Sc(111) | about 12 Cl atoms per nm² | Al3Sc(111)", "subject": "The electrical resistance and the adhesion of a join that holds foreign atoms, such as an etch, a precursor or the air leaves, as at the floor of a via in a chip's wiring.", "series": ["Conductors on both sides of about 12 Cl atoms per nm² (what changes is the conductor)", "Cl between two crystals of Al3Sc(111) (what changes is its amount)", "About 12 foreign atoms per nm² between two crystals of Al3Sc(111) (what changes is their element)"], "method": {"structure": "Plane-wave PAW r²SCAN in our DFT code, at 0 K, with a smooth cutoff centred on 450 eV and no spin–orbit coupling. The slab has 134 atoms and 87 Å², with vacuum beyond it and a dipole correction. Its crystals share one plane lattice, at which each bulk was relaxed along the normal. Each lead's outer planes keep that bulk's spacing, and the upper ones move as one block. The rest was relaxed with 12 k-points in the plane and 0.2 eV of Gaussian smearing, without spin.", "search": "The learned potentials PET-MAD-XS and PET-MAD proposed forms, in 4,005 relaxations and short anneals. Those varied each crystal's translation and twin, the foreign atoms' places, those of a compound's unlike atoms, and the number of each lead's atoms at its face (by whole formula units), which come from or go to its bulk. The first, independent searches ended 0.10, 0.13, 0.14 and 0.15 J/m² over PET-MAD's lowest, and others went on from their forms, so a lower one may well exist. r²SCAN relaxed 12 forms, and the lowest that kept both leads' crystals whole is given. The faces, their orientation and the repeat were chosen, and the foreign atoms were kept at the join and from forming a gas's molecules, so their loss wasn't tried.", "resistance": "Landauer transmission at zero bias between two semi-infinite perfect crystals, from plane-wave PAW DFT in our DFT code, in r²SCAN, PBEsol and LAK (the meta-GGA of Lebeda, Aschebrock and Kümmel), all on one structure. The junction's potential comes from a slab of 230 atoms, with about 15 Å or more of each crystal, k-points that span 38 Å or more, a Gaussian smearing of 0.1 eV and no search for lower electronic states. Each crystal's potential comes from a bulk run of its own. The plane waves fade out smoothly around 360 eV in r²SCAN, 390 eV in PBEsol and 570 eV in LAK. The conductance per area, G, is averaged over the electrons' energies at 300 K, with the atoms at rest, and is summed over 767 inequivalent k-points in r²SCAN, which the program refined. With G₁ and G₂ the perfect crystals' ballistic conductances, the specific resistance is 1/G − (1/G₁ + 1/G₂)/2, a formula that takes the arriving electrons' directions to be randomised. 1 fΩ m² is 10⁻¹⁵ Ω m².", "adhesion": "The work of separation is the least that was found for a cut at the join, with the foreign atoms free to take any place on either face, so a fast crack may need more. The leads' atoms only relax after each such move, though that can rebuild a face. None comes from or goes to the bulk on parting, so the faces keep any vacancies of the join. The potentials relaxed 690 partings, and r²SCAN their best 6. Those came from two independent searches, whose works agreed within 0.01 J/m². They tried other places for the foreign atoms only in cuts that ran among them or within about a plane of the nearest, though then from any depth, and only relaxed the other cuts. Each half keeps the stack's plane lattice, and was shaken and relaxed by r²SCAN, with no other search for reconstructions. The energies are single points with 22 k-points and 0.15 eV of smearing, extrapolated to none, each with a search for lower electronic states, which tries other magnetic orders in r²SCAN only. PBEsol and RPBE use r²SCAN's structures, scaled evenly to their own mean volume of the two leads."}, "checks_and_errors": {"resistance": "This method missed its lab check. On sharp joins of 27 pairs of elemental metals, the main method differed from the resistances measured in cold, mostly sputtered multilayers by a factor of 1.8 on average, with 16 too high, and several off by over threefold. A magnet counted by a quarter of the sum of its two spins' resistances. Without the 4 pairs that mix most in those samples the mean factor was 1.6. Where two pairs' measurements differ by over 75%, it ordered them rightly 83% of the time. Through a layer of h-BN it was many orders of magnitude under the one measurement, whose transferred sheet may not have been in clean contact. We found no usable measurement for a conducting liner, a residue or a compound's join. As a second code, SIESTA with TBtrans repeated 88 of our smaller junctions in PBEsol, on the same structures and by the same formula. Of those, 53 had a liner or residue, and 81 were drawn at random. It gave no result on 2 more. It hadn't finished 2 more. Our DFT code's whole resistance differed from SIESTA's by a median 1.9%, and by at most 17%.", "adhesion": "Works of adhesion missed our lab check, on 12 similar pairs, nearly all with Cu. Clean cells at 0 K differed from the measurements, most of which were made hot, by 99% of their size on average (10 too high).", "our_tests_of_these_stacks": "In 12 stacks, longer leads with refined k-points moved the resistance by under 4%, but by 9% through graphene. In eight, denser k-points moved the work by under 1%. The structure is far less sure. Nearly tied forms have differed twofold in resistance. In ten such joins a repeat of 1.6 to 2 times the area, with nearly the same amount, changed the resistance by a median 11% and by up to 33%. It changed the work by a median 11% and by up to 43%, except that the weakest join's doubled. Those changes include any misses of the searches. In 12 drawn at random, a search of twice the effort from another seed ended over 0.01 J/m² lower twice and higher twice, by up to 0.09 J/m² (about 4% of a typical work). ", "limits": "A join with foreign atoms is in the lowest form that was found with the conductors' faces free to rearrange, and not as a process would leave it. Leads of one conductor are aligned or twinned, so their clean join has no ordinary grain boundary and little or no resistance, whereas two conductors' has its own. The repeat is too small for wide islands. Semilocal functionals can make an oxide or a halide conduct too well."}, "layers_in_r²SCAN": {"lower Al3Sc": {"crystal": "L12", "surface_cells": 3, "principal_strains_in_the_plane_percent": [0.0, 0.0], "strain_along_the_normal_percent": 0.0}, "Cl": {"atoms": {"Cl": 10}, "atoms_per_nm2": 11.5, "range_of_their_heights_A": 3.1}, "upper Al3Sc": {"crystal": "L12", "surface_cells": 3, "principal_strains_in_the_plane_percent": [0.0, 0.0], "strain_along_the_normal_percent": 0.0, "least_angle_between_its_closest_rows_and_those_of_the_crystal_below_deg": 0, "orientation": "the lower lead's"}, "the_conductor's_atoms_at_the_join_beyond_two_perfect_faces": 4}, "resistance": {"by_method": {"r²SCAN": {"specific_resistance_fOhm_m2": 83.3, "conductance_per_fOhm_m2": 0.01174, "perfect_crystal's_ballistic_conductance_per_fOhm_m2": 0.545, "percent_of_channels_reflected": 97.8, "program's_estimate_of_the_k_sum's_error_in_the_conductance_percent": 0.9}, "PBEsol": {"specific_resistance_fOhm_m2": 66.7, "conductance_per_fOhm_m2": 0.0146, "perfect_crystal's_ballistic_conductance_per_fOhm_m2": 0.547, "percent_of_channels_reflected": 97.3, "program's_estimate_of_the_k_sum's_error_in_the_conductance_percent": 0.8}, "LAK": {"specific_resistance_fOhm_m2": 101, "conductance_per_fOhm_m2": 0.009731, "perfect_crystal's_ballistic_conductance_per_fOhm_m2": 0.545, "percent_of_channels_reflected": 98.2, "program's_estimate_of_the_k_sum's_error_in_the_conductance_percent": 1.0}}, "range_across_methods_as_percent_of_their_mean": 41.0, "what_it_adds_to_a_via_of_10_by_10_nm_in_r²SCAN_ohm": 833}, "adhesion": {"the weakest cut": {"work_of_separation_J_m2": {"r²SCAN": 0.13, "PBEsol": 0.15, "RPBE": -0.09}, "Cl_atoms_on_each_half": {"lower": 3, "upper": 7}, "outer_layers_of_each_relaxed_half_ending_at_its_face": {"lower": "10 Al + 2 Sc / 2 Cl + 1 Sc / 1 Cl", "upper": "2 Sc + 1 Cl / 5 Cl / 1 Sc / 1 Cl"}, "work_functions_of_the_parted_faces_in_r²SCAN_eV": {"lower half": 5.18, "upper half": 5.34}}}, "the_last_work_in_two_codes_by_r²SCAN_on_the_relaxation's_k_points_J_m2": {"VASP": 0.12, "our DFT code": 0.13}, "other_low_forms": [{"r²SCAN_energy_over_the_given_form_J_m2": 0.026, "r²SCAN_specific_resistance_fOhm_m2": 1800, "doubts": ["Some of these results are doubtful; see the notes after them."], "notes_on_the_results": {"doubts": ["In r²SCAN: under 1% of the channels pass, so this is tunnelling, for which the method gives only trends and orders of magnitude."]}}, {"r²SCAN_energy_over_the_given_form_J_m2": 0.027, "r²SCAN_specific_resistance_fOhm_m2": 1330, "doubts": ["Some of these results are doubtful; see the notes after them."], "notes_on_the_results": {"doubts": ["In r²SCAN: under 1% of the channels pass, so this is tunnelling, for which the method gives only trends and orders of magnitude."]}}], "with_copper_for_comparison": {"Cu(111) | about 12 Cl atoms per nm² | Cu(111)": {"specific_resistance_fOhm_m2": {"r²SCAN": 182, "PBEsol": 129, "LAK": 200}, "work_of_separation_J_m2": {"r²SCAN": 0.04, "PBEsol": 0.02, "RPBE": -0.03}}}, "bonds_and_charges_in_r²SCAN": {"Cl": {"its_atoms": {"Cl": {"atoms": 10, "mean_bader_charge_e": -0.75}}, "their_neighbours": {"Cl-Al": {"shortest_A": 2.31, "within_2.68_A": {"for_each_atom": 0.1, "mean_A": 2.31}}, "Cl-Cl": {"shortest_A": 3.19}, "Cl-Sc": {"shortest_A": 2.45, "within_2.96_A": {"for_each_atom": 2.1, "mean_A": 2.55}}}, "the_leads'_atoms_within_its_range_of_heights": {"Sc": {"atoms": 2, "mean_bader_charge_e": 1.85}}, "the_leads'_atoms_that_it_touches_beyond_that_range": {"Sc": {"atoms": 5, "mean_bader_charge_e": 1.54}, "Al": {"atoms": 1, "mean_bader_charge_e": 0.56}}}, "the leads' deeper relaxed planes": {"lower Al3Sc": {"Al": {"atoms": 18, "mean_bader_charge_e": -0.42}, "Sc": {"atoms": 6, "mean_bader_charge_e": 1.28}}, "upper Al3Sc": {"Sc": {"atoms": 6, "mean_bader_charge_e": 1.28}, "Al": {"atoms": 18, "mean_bader_charge_e": -0.4}}}, "net_bader_charge_e_per_nm2": {"Cl": -8.6}}, "notes": ["From the bottom up, the repeat's layers of atoms around the Cl are 10 Al + 2 Sc / 5 Cl + 2 Sc (over 0.9 Å) / 5 Cl + 2 Sc (over 0.8 Å) / 1 Al / 10 Al + 1 Sc, with 2.9, 2.7, 2.1 and 0.9 Å between their mean heights. One plane there is crossed by no bond of under 3.32 Å between the leads' atoms.", "On parting, 3 Sc of the leads moved by over 1 Å (up to 3.6), and the work includes whatever that rebuilding gains.", "A small or negative work, as in r²SCAN and RPBE, is unsure, since these methods have no long-range dispersion and only r²SCAN relaxed the gap. A negative one can mean that the rearranged halves lie lower, or that the faces repel at that gap in that method."], "structure": {"about": "The relaxed slab. Its first 24 atoms and its next 24 are perfect crystal, which the lower and the upper lead continue.", "cell_A": [[10.0101, 0.0, 0.0], [-5.005, 8.669, 0.0], [0.0, 0.0, 43.0]], "atoms_A": [["Al", -1.668, 5.779, 8.859], ["Al", 3.337, 2.89, 8.859], ["Al", 8.342, 0.0, 8.859], ["Al", 0.834, 1.445, 8.859], ["Al", 0.834, 7.224, 8.859], ["Al", 5.839, 4.334, 8.859], ["Al", 0.834, 4.334, 8.859], ["Al", 5.839, 1.445, 8.859], ["Al", -4.171, 7.224, 8.859], ["Sc", -1.668, 2.89, 8.859], ["Sc", 3.337, 0.0, 8.859], ["Sc", 3.337, 5.779, 8.859], ["Al", 1.668, 0.0, 6.5], ["Al", 1.668, 5.779, 6.5], ["Al", 6.673, 2.89, 6.5], ["Al", -0.834, 4.334, 6.5], ["Al", 4.171, 1.445, 6.5], ["Al", 4.171, 7.224, 6.5], ["Al", -0.834, 7.224, 6.5], ["Al", 4.171, 4.334, 6.5], ["Al", -0.834, 1.445, 6.5], ["Sc", -3.337, 5.779, 6.5], ["Sc", 1.668, 2.89, 6.5], ["Sc", 6.673, 0.0, 6.5], ["Sc", 6.01, 5.618, 31.719], ["Sc", 1.004, 2.728, 31.719], ["Sc", 1.004, 8.508, 31.719], ["Al", -1.498, 7.063, 31.719], ["Al", 3.507, 4.173, 31.719], ["Al", 8.512, 1.284, 31.719], ["Al", -1.498, 4.173, 31.719], ["Al", 3.507, 1.284, 31.719], ["Al", 3.507, 7.063, 31.719], ["Al", -4.001, 8.508, 31.719], ["Al", 1.004, 5.618, 31.719], ["Al", 6.01, 2.728, 31.719], ["Sc", 7.678, 2.728, 34.079], ["Sc", -2.332, 8.508, 34.079], ["Sc", 2.673, 5.618, 34.079], ["Al", 0.17, 4.173, 34.079], ["Al", 5.175, 1.284, 34.079], ["Al", 5.175, 7.063, 34.079], ["Al", 0.17, 1.284, 34.079], ["Al", 0.17, 7.063, 34.079], ["Al", 5.175, 4.173, 34.079], ["Al", -2.332, 5.618, 34.079], ["Al", 2.673, 2.728, 34.079], ["Al", 2.673, 8.508, 34.079], ["Al", -1.569, 5.788, 15.899], ["Al", 3.354, 2.951, 15.972], ["Al", 3.368, 8.6, 16.027], ["Al", 0.826, 1.431, 16.106], ["Al", 0.893, 7.181, 15.959], ["Al", 5.743, 4.352, 15.905], ["Al", 0.899, 4.382, 15.924], ["Al", 5.784, 1.53, 16.055], ["Al", 5.775, 7.175, 15.896], ["Sc", -1.666, 2.94, 16.211], ["Sc", -1.703, 8.639, 16.137], ["Sc", 0.822, 5.781, 21.748], ["Al", -3.361, 8.659, 13.661], ["Al", 1.667, 5.777, 13.628], ["Al", 6.662, 2.903, 13.652], ["Al", -0.816, 4.319, 13.635], ["Al", 4.169, 1.461, 13.652], ["Al", 4.15, 7.216, 13.65], ["Al", -0.807, 7.232, 13.628], ["Al", 4.163, 4.324, 13.627], ["Al", 9.171, 1.426, 13.694], ["Sc", -3.296, 5.778, 13.54], ["Sc", 1.645, 2.842, 13.547], ["Sc", 6.656, 0.048, 13.563], ["Al", -0.012, 2.887, 11.229], ["Al", 4.998, 0.0, 11.231], ["Al", 4.998, 5.779, 11.233], ["Al", -2.5, 7.24, 11.229], ["Al", 2.502, 4.339, 11.238], ["Al", 7.517, 1.456, 11.238], ["Al", 2.509, 1.434, 11.229], ["Al", 2.502, 7.221, 11.242], ["Al", -2.5, 4.318, 11.229], ["Sc", -0.001, 0.005, 11.254], ["Sc", -0.01, 5.776, 11.23], ["Sc", 5.005, 2.882, 11.227], ["Sc", -1.571, 5.793, 18.754], ["Sc", 3.686, 8.236, 21.996], ["Sc", 1.023, 8.482, 24.441], ["Al", 6.019, 5.591, 24.567], ["Al", 3.465, 4.177, 24.668], ["Al", 8.611, 1.342, 24.467], ["Al", -1.471, 4.134, 24.657], ["Al", 3.384, 1.436, 24.552], ["Al", 3.575, 7.037, 24.648], ["Al", -4.02, 8.524, 24.561], ["Al", 0.967, 5.515, 24.64], ["Al", 5.9, 2.799, 24.579], ["Sc", 7.651, 2.679, 27.021], ["Sc", -2.298, 8.511, 27.001], ["Sc", 2.65, 5.657, 27.051], ["Al", 0.167, 4.14, 26.93], ["Al", 5.16, 1.291, 26.93], ["Al", 5.201, 7.056, 26.938], ["Al", 0.183, 1.288, 26.859], ["Al", 0.155, 7.05, 26.939], ["Al", 5.163, 4.174, 26.957], ["Al", -2.33, 5.592, 26.955], ["Al", 2.664, 2.74, 26.927], ["Al", 2.697, 8.51, 26.916], ["Sc", 4.34, 8.514, 29.326], ["Sc", -0.652, 5.62, 29.349], ["Sc", 4.345, 2.723, 29.354], ["Al", 1.835, 1.283, 29.339], ["Al", 1.833, 7.086, 29.355], ["Al", 6.843, 4.185, 29.339], ["Al", -3.169, 7.056, 29.337], ["Al", 1.84, 4.167, 29.356], ["Al", 6.833, 1.268, 29.346], ["Al", -0.665, 2.727, 29.347], ["Al", -0.655, 8.507, 29.343], ["Al", 4.355, 5.62, 29.351], ["Cl", -1.694, 3.341, 18.744], ["Cl", 0.958, 3.276, 21.437], ["Cl", 8.322, 0.002, 19.469], ["Cl", -1.622, 5.843, 21.32], ["Cl", 1.062, 8.364, 21.847], ["Cl", -4.003, 8.555, 21.18], ["Cl", 3.357, 5.806, 21.532], ["Cl", -1.792, 8.431, 18.744], ["Cl", 0.872, 5.979, 19.202], ["Al", -1.544, 6.929, 24.588], ["Al", 0.984, 2.846, 23.711], ["Sc", -4.388, 8.363, 18.577], ["Al", 3.309, 5.772, 16.013], ["Cl", 5.905, 5.902, 18.952]]}, "run_times": ["r²SCAN relaxation of a bulk crystal, in our DFT code (4 atoms): 8 s on 16 vCPUs (AMD EPYC).", "r²SCAN relaxation of the bulk crystals on their common plane lattice, in our DFT code (4 atoms): 22 s on 16 vCPUs (AMD EPYC).", "search for the stack's forms with the learned potentials PET-MAD-XS and PET-MAD, 13 runs (130 to 134 atoms): 1,374 to 5,513 s each on 16 vCPUs (AMD EPYC, Intel Xeon).", "r²SCAN relaxation of the stack, in our DFT code, 12 runs (134 atoms): 205 to 1,028 s each on 16 vCPUs (AMD EPYC, Intel Xeon).", "r²SCAN single point of a strained bulk crystal, in our DFT code (4 atoms): 35 s on 16 vCPUs (AMD EPYC).", "r²SCAN single point, in our DFT code, 3 runs (134 atoms): 39 to 47 s each on one H100.", "search for the weakest cut with the learned potentials PET-MAD-XS and PET-MAD, 2 runs (134 atoms): 437 to 522 s each on 16 vCPUs (AMD EPYC).", "r²SCAN relaxation of one of the parted halves, in our DFT code, 12 runs (64 to 70 atoms): 62 to 182 s each on 16 vCPUs (AMD EPYC, AMD EPYC 9755, Intel Xeon).", "r²SCAN single point, in our DFT code, 2 runs (64 to 70 atoms): 632 to 2,093 s each on 16 vCPUs (AMD EPYC, Intel Xeon).", "PBEsol relaxation of a bulk crystal, in our DFT code (4 atoms): 8 s on 16 vCPUs (AMD EPYC).", "PBEsol single point, in our DFT code, 2 runs (64 to 70 atoms): 448 to 618 s each on 16 vCPUs (Intel Xeon).", "RPBE relaxation of a bulk crystal, in our DFT code (4 atoms): 12 s on 16 vCPUs (AMD EPYC).", "RPBE single point, in our DFT code, 2 runs (64 to 70 atoms): 196 to 934 s each on 16 vCPUs (AMD EPYC, Intel Xeon).", "PBEsol single point, in our DFT code (134 atoms): 21 s on one H100.", "RPBE single point, in our DFT code (134 atoms): 22 s on one H100.", "r²SCAN transmission in our DFT code, 6 runs (230 atoms): 60 to 355 s each on one H100.", "PBEsol transmission in our DFT code, 2 runs (230 atoms): 80 to 382 s each on one H100.", "LAK transmission in our DFT code, 2 runs (230 atoms): 110 to 495 s each on one H100."]}